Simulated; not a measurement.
{"series": "Core levels after adsorption of S on the metals, nitrides and oxides that meet in selective deposition", "what_changes": "the surface", "about": "These values are gathered from the members' own records, and the series may have further members that aren't given here. A pair of members is compared in the methods that have both. The methods disagree on it if two put it in opposite orders, each by more than any stated margin, and it's otherwise too close to tell if one is within that margin. Signs are counted likewise. A percentage is null where the mean size is within the margin. Agreement between methods doesn't show that they're right.", "quantities": [{"quantity": "S 2p3/2 binding energy from the Fermi level, in eV", "methods_and_checks": ["Plane-wave PAW DFT in VASP 6.6.1, as the difference of total energies with and without a core hole, corrected on a surface for the hole's periodic images. Each functional takes the same structure, which r²SCAN+rVV10 in our DFT code relaxed, mostly from a learned potential's proposal. Each element's binding energies are tied to one measured line, so the functionals' agreement on their size shows little, and it's their changes between members that test them. The runs have a frozen core, and on our test molecules r²SCAN's 2p shifts of Al, Si, P and S were on average 6 to 7% larger than all-electron PySCF's, by up to 0.6 eV, and some metals' were off by as large a share or more. A small shift whose initial- and final-state parts nearly cancel can be off by a larger one. A member with unlike atoms of an element gives the sort that its note names. Unless the quantity names an element, that atom can be of another element from one member to the next, as the one that binds comes first. Outside metals each face has its own zero, its vacuum level, so a change of binding energy between faces includes that of their potentials, and spectra wouldn't show it as it stands. Members can differ in their site and coverage, and their own records have the known errors."], "members": [{"member": "bare Cu(111)", "note": "2p3/2 of S, bonded to 3 Cu of the surface", "r²SCAN": 160.65, "RPBE": 160.79, "PBEsol": 160.9}, {"member": "bare Ru(0001)", "note": "2p3/2 of S, bonded to 3 Ru of the surface", "r²SCAN": 161.5, "RPBE": 161.6, "PBEsol": 161.7}, {"member": "Ru(0001), with a quarter layer of O in hcp hollows (2×2)", "note": "2p3/2 of S, bonded to 3 Ru of the surface", "r²SCAN": 161.41, "RPBE": 161.53, "PBEsol": 161.65}, {"member": "bare Mo(110)", "note": "2p3/2 of S, bonded to 4 Mo of the surface", "r²SCAN": 161.61, "RPBE": 161.71, "PBEsol": 161.8}, {"member": "bare TiN(100)", "note": "2p3/2 of S, bonded to Ti of the surface; its sort is unchecked against measurements", "r²SCAN": 159.91, "RPBE": 159.98, "PBEsol": 160.05}], "agreement": {"margin": 0.1, "all methods": {"on_each_member's_sign": {"agree": 5, "disagree": 0}, "on_each_pair's_order": {"agree": 8, "disagree": 0, "too_close_to_tell": 2}}, "RPBE against r²SCAN": {"on_each_member's_sign": {"agree": 5, "disagree": 0}, "on_each_pair's_order": {"agree": 9, "disagree": 0, "too_close_to_tell": 1}, "mean_difference": 0.106, "mean_absolute_difference_as_percent_of_the_mean_size": 0.1, "mean_absolute_difference_in_changes_between_members_as_percent_of_their_mean_size": 3.8}, "PBEsol against r²SCAN": {"on_each_member's_sign": {"agree": 5, "disagree": 0}, "on_each_pair's_order": {"agree": 8, "disagree": 0, "too_close_to_tell": 2}, "mean_difference": 0.204, "mean_absolute_difference_as_percent_of_the_mean_size": 0.1, "mean_absolute_difference_in_changes_between_members_as_percent_of_their_mean_size": 6.4}}}, {"quantity": "shift from the substrate's own line, of a surface atom that the species has changed, in eV", "methods_and_checks": ["Plane-wave PAW DFT in VASP 6.6.1, as the difference of total energies with and without a core hole, corrected on a surface for the hole's periodic images. Each functional takes the same structure, which r²SCAN+rVV10 in our DFT code relaxed, mostly from a learned potential's proposal. Each element's binding energies are tied to one measured line, so the functionals' agreement on their size shows little, and it's their changes between members that test them. The runs have a frozen core, and on our test molecules r²SCAN's 2p shifts of Al, Si, P and S were on average 6 to 7% larger than all-electron PySCF's, by up to 0.6 eV, and some metals' were off by as large a share or more. A small shift whose initial- and final-state parts nearly cancel can be off by a larger one. A member with unlike atoms of an element gives the sort that its note names. Unless the quantity names an element, that atom can be of another element from one member to the next, as the one that binds comes first. Outside metals each face has its own zero, its vacuum level, so a change of binding energy between faces includes that of their potentials, and spectra wouldn't show it as it stands. Members can differ in their site and coverage, and their own records have the known errors."], "members": [{"member": "bare Cu(111)", "note": "2p3/2 of surface Cu bonded to 9 Cu, and to S of the species", "r²SCAN": -0.08, "RPBE": -0.07, "PBEsol": -0.06}, {"member": "bare Ru(0001)", "note": "3d5/2 of surface Ru bonded to 9 Ru, and to S of the species", "r²SCAN": -0.26, "RPBE": -0.26, "PBEsol": -0.25}, {"member": "Ru(0001), with a quarter layer of O in hcp hollows (2×2)", "note": "3d5/2 of surface Ru bonded to O and 9 Ru, and to S of the species", "r²SCAN": 0.22, "RPBE": 0.2, "PBEsol": 0.2}, {"member": "bare Mo(110)", "note": "3d5/2 of surface Mo bonded to 10 Mo, and to S of the species", "r²SCAN": -0.08, "RPBE": -0.11, "PBEsol": -0.11}, {"member": "bare TiN(100)", "note": "2p3/2 of surface Ti bonded to 5 N, and to S of the species; its sort is unchecked against measurements", "r²SCAN": 0.47, "RPBE": 0.36, "PBEsol": 0.31}, {"member": "Si(100)-(2×1), with one H on each dimer atom", "note": "2p3/2 of surface Si bonded to H and 2 Si, and to S of the species; its sort is unchecked against measurements", "r²SCAN": 0.87, "HSE06": 0.85, "PBEsol": 0.76}, {"member": "β-Si₃N₄(0001) with 6.0 NH₂ and 6.0 NH per nm²", "note": "1s of surface N bonded to 2 H and Si, and to S of the species; its sort is unchecked against measurements", "r²SCAN": 3.63, "HSE06": 3.6, "PBEsol": 3.45}, {"member": "hydroxylated α-Al₂O₃(0001), with 15.3 bridging OH per nm²", "note": "1s of surface O bonded to H and 2 Al, and to S of the species; its sort is unchecked against measurements", "r²SCAN": 3.16, "HSE06": 3.11, "PBEsol": 3.04}, {"member": "hydroxylated monoclinic HfO₂(-111), with 2.3 terminal OH and 2.3 bridging OH per nm²", "note": "4f7/2 of surface Hf bonded to 5 O, and to S of the species; its sort is unchecked against measurements", "r²SCAN": -0.02, "HSE06": 0.02, "PBEsol": -0.02}, {"member": "amorphous SiO₂ with 4.1 OH per nm²", "note": "1s of surface O bonded to Si, and to S of the species; its sort is unchecked against measurements", "r²SCAN": 0.27, "HSE06": 0.28, "PBEsol": 0.28}, {"member": "α-cristobalite SiO₂(101) with 4.9 single silanols per nm²", "note": "2p3/2 of surface Si bonded to 3 O, and to S of the species; its sort is unchecked against measurements", "r²SCAN": -0.46, "HSE06": -0.42, "PBEsol": -0.43}, {"member": "α-cristobalite SiO₂(101) with 2.4 OSiMe₃ and 2.4 OH per nm²", "note": "1s of surface O bonded to 2 Si, and to S of the species; its sort is unchecked against measurements", "r²SCAN": 1.58, "HSE06": 1.54, "PBEsol": 1.6}], "agreement": {"margin": 0.1, "all methods": {"on_each_member's_sign": {"agree": 9, "disagree": 0, "too_close_to_tell": 3}, "on_each_pair's_order": {"agree": 61, "disagree": 0, "too_close_to_tell": 5}}, "PBEsol against r²SCAN": {"on_each_member's_sign": {"agree": 9, "disagree": 0, "too_close_to_tell": 3}, "on_each_pair's_order": {"agree": 61, "disagree": 0, "too_close_to_tell": 5}, "mean_difference": -0.0442, "mean_absolute_difference_as_percent_of_the_mean_size": 6.4, "mean_absolute_difference_in_changes_between_members_as_percent_of_their_mean_size": 6.0}, "HSE06 against r²SCAN": {"on_each_member's_sign": {"agree": 6, "disagree": 0, "too_close_to_tell": 1}, "on_each_pair's_order": {"agree": 21, "disagree": 0}, "mean_difference": -0.00714, "mean_absolute_difference_as_percent_of_the_mean_size": 2.3, "mean_absolute_difference_in_changes_between_members_as_percent_of_their_mean_size": 2.4}, "RPBE against r²SCAN": {"on_each_member's_sign": {"agree": 3, "disagree": 0, "too_close_to_tell": 2}, "on_each_pair's_order": {"agree": 9, "disagree": 0, "too_close_to_tell": 1}, "mean_difference": -0.03, "mean_absolute_difference_as_percent_of_the_mean_size": 15.3, "mean_absolute_difference_in_changes_between_members_as_percent_of_their_mean_size": 15.3}}}, {"quantity": "S 2p3/2 binding energy from the clean face's vacuum level, in eV", "methods_and_checks": ["Plane-wave PAW DFT in VASP 6.6.1, as the difference of total energies with and without a core hole, corrected on a surface for the hole's periodic images. Each functional takes the same structure, which r²SCAN+rVV10 in our DFT code relaxed, mostly from a learned potential's proposal. Each element's binding energies are tied to one measured line, so the functionals' agreement on their size shows little, and it's their changes between members that test them. The runs have a frozen core, and on our test molecules r²SCAN's 2p shifts of Al, Si, P and S were on average 6 to 7% larger than all-electron PySCF's, by up to 0.6 eV, and some metals' were off by as large a share or more. A small shift whose initial- and final-state parts nearly cancel can be off by a larger one. A member with unlike atoms of an element gives the sort that its note names. Unless the quantity names an element, that atom can be of another element from one member to the next, as the one that binds comes first. Outside metals each face has its own zero, its vacuum level, so a change of binding energy between faces includes that of their potentials, and spectra wouldn't show it as it stands. Members can differ in their site and coverage, and their own records have the known errors."], "members": [{"member": "Si(100)-(2×1), with one H on each dimer atom", "note": "2p3/2 of S, bonded to 2 Si of the surface; its sort is unchecked against measurements", "r²SCAN": 166.56, "HSE06": 166.53, "PBEsol": 166.6}, {"member": "β-Si₃N₄(0001) with 6.0 NH₂ and 6.0 NH per nm²", "note": "2p3/2 of S, bonded to N of the surface; its sort is unchecked against measurements", "r²SCAN": 165.14, "HSE06": 165.2, "PBEsol": 165.23}, {"member": "hydroxylated α-Al₂O₃(0001), with 15.3 bridging OH per nm²", "note": "2p3/2 of S, bonded to O of the surface; its own record has a doubt; its sort is unchecked against measurements. Its energy was slow to settle, probably as electrons drifted into a level that the hole pulls down, so every functional's value may include some or all of that transfer.", "r²SCAN": 166.22, "HSE06": 166.34, "PBEsol": 166.27}, {"member": "hydroxylated monoclinic HfO₂(-111), with 2.3 terminal OH and 2.3 bridging OH per nm²", "note": "2p3/2 of S, bonded to O and Hf of the surface; its sort is unchecked against measurements", "r²SCAN": 167.5, "HSE06": 167.59, "PBEsol": 167.56}, {"member": "amorphous SiO₂ with 4.1 OH per nm²", "note": "2p3/2 of S, bonded to O and Si of the surface; its sort is unchecked against measurements", "r²SCAN": 169.85, "HSE06": 169.97, "PBEsol": 169.79}, {"member": "α-cristobalite SiO₂(101) with 4.9 single silanols per nm²", "note": "2p3/2 of S, bonded to O and Si of the surface; its sort is unchecked against measurements", "r²SCAN": 169.54, "HSE06": 169.66, "PBEsol": 169.5}, {"member": "α-cristobalite SiO₂(101) with 2.4 OSiMe₃ and 2.4 OH per nm²", "note": "2p3/2 of S, bonded to O of the surface; its own record has a doubt; its sort is unchecked against measurements. Its energy was slow to settle, probably as electrons drifted into a level that the hole pulls down, so every functional's value may include some or all of that transfer.", "r²SCAN": 167.7, "HSE06": 167.81, "PBEsol": 167.73}], "agreement": {"margin": 0.1, "all methods": {"on_each_member's_sign": {"agree": 7, "disagree": 0}, "on_each_pair's_order": {"agree": 21, "disagree": 0}}, "HSE06 against r²SCAN": {"on_each_member's_sign": {"agree": 7, "disagree": 0}, "on_each_pair's_order": {"agree": 21, "disagree": 0}, "mean_difference": 0.0843, "mean_absolute_difference_as_percent_of_the_mean_size": 0.1, "mean_absolute_difference_in_changes_between_members_as_percent_of_their_mean_size": 2.7}, "PBEsol against r²SCAN": {"on_each_member's_sign": {"agree": 7, "disagree": 0}, "on_each_pair's_order": {"agree": 21, "disagree": 0}, "mean_difference": 0.0243, "mean_absolute_difference_as_percent_of_the_mean_size": 0.0, "mean_absolute_difference_in_changes_between_members_as_percent_of_their_mean_size": 3.1}}}]}